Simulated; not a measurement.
{"material": "amorphous SiO₂/largely crystalline HfO₂ with an oxide layer of 75% V and 25% Y", "family": "dipole layers between amorphous silica and largely crystalline hafnia", "design": {"dopant": "V", "codopant": "Y", "share": 25}, "added_cations_1e14_per_cm2": {"V": 5.44, "Y": 1.81}, "method": "Learned potentials made this structure. NEP89 quenched the two films, and PET-MAD relaxed them, and then, with every mass set to 25 u, melted the middle of the stack at 5000 K, held it at 3200 K for 4.5 ps, cooled it to 1400 K in 9 ps and then to 100 K, and relaxed it. r²SCAN at 500 eV (PAW, Γ point, dipole correction) then relaxed it for up to 12 steps, towards 0.12 eV/Å. Atoms tagged 0 stayed where the potentials put them, and those tagged 2 moved as one body. The undoped stacks' and crystalline oxides' values were calculated beforehand in the DFT code, with the same PAW files. A threshold shift is the vacuum step of a blank, which is the same stack with a layer of HfO₂, less this stack's.", "check_against_measurements": "This method missed its check: for six elements, differences between mean shifts were 0.32 V off, where 0.25 was allowed and predicting no change gives 0.44. That supports a large change's direction, and not its size. The other quantities are unchecked. No measured shift was compared for V. Measured with Y alone, in other stacks: −0.14 V for 0.1 nm of its oxide, and −0.22 V for 0.7 nm (Zheng et al., IEEE Transactions on Electron Devices, 2022).", "limits": "There is no silicon channel, gate metal or fixed charge, and the layer was put at the interface by hand. The potentials have no explicit long-range electrostatics. PET-MAD's energies favour large dipoles more than r²SCAN's do, so it probably exaggerates differences between layers. The slab's free faces can set its gap. The melt's height is fixed by an assumed volume for each oxide, which the added thickness mostly repeats.", "note": "This is one small glass. Its step scatters from glass to glass by 0.6 to 1.2 V, depending on the layer, so only the mean of many is a prediction. A state's shares are as the DFT code divides it among the atoms, and another division would give other shares.", "zero_of_the_shifts": "The blank only adds HfO₂ to HfO₂, which should shift nothing, yet its vacuum step lies 0.26 ± 0.05 V from that of the stack with no layer, for an unknown cause. So the zero of these shifts is unsure by about that much, and those from the blank were mostly more negative than the measured ones.", "threshold_shift_of_all_cells_V": {"mean": -0.318, "standard_error": 0.074, "cells": 126, "mean_from_the_stack_with_no_layer": -0.05}, "r2SCAN": {"vacuum_step_hafnia_less_silica_eV": -1.643, "slab_gap_eV": 2.151, "highest_filled_state_shares": {"Si": 0.02, "O": 0.96, "Hf": 0.0, "V": 0.01, "Y": 0.01}, "lowest_empty_state_shares": {"Si": 0.0, "O": 0.25, "Hf": 0.02, "V": 0.72, "Y": 0.0}, "threshold_shift_V": 0.376, "largest_force_left_eV_per_angstrom": 0.096, "dopants": {"V": {"effective_coordination_number": 3.84, "oxygen_bond_angstrom": 1.728, "share_of_its_oxygens_on_Si": 0.09, "share_of_its_oxygens_on_Hf": 0.61}, "Y": {"effective_coordination_number": 4.61, "oxygen_bond_angstrom": 2.204, "share_of_its_oxygens_on_Si": 0.2, "share_of_its_oxygens_on_Hf": 0.4}}, "Si_O_Si_bridges": 46, "oxygens_on_one_Si": 5, "O_O_bonds": 0}, "structure_from_the_learned_potentials": {"cell_angstrom": [10.5, 10.5, 30.0], "elements": "Si O Si O O O O O O Si O O Si O O O Si O O O Si O O O Si O O O O O Si O Si Si Si Si Si Si O O O O O Si Si O O O Si O O Si O Si Si O O Si O Si O O O O Si O O O O O Si O O O O Hf O O O O Hf O O Hf O Hf Hf O O O O O Hf O Hf O Hf O Hf Hf Hf O Hf O Hf O Hf O Hf O O Hf O O Hf O Hf O O O O O O Hf Hf Hf Hf O O O O Hf O O O O O O O O O Hf O O O O O V O O O V O Y V O O O V O V O O Y O O O V O O", "tags": "11010110011110111000000011111010111100011100100100101001100110111001000112222112122212121111211211121212221122211211221112111221122222221111221211111111111111111111111111", "positions_angstrom": [[8.184, 2.913, 11.917], [10.056, 0.164, 14.245], [9.562, 9.841, 6.6], [10.084, 6.686, 11.523], [8.583, 8.67, 5.992], [8.426, 2.206, 13.445], [1.579, 4.339, 11.81], [3.155, 3.699, 8.155], [9.185, 4.072, 5.895], [2.959, 5.129, 11.547], [2.752, 0.041, 10.345], [0.21, 8.985, 12.285], [7.846, 8.006, 9.778], [2.905, 9.26, 7.887], [3.887, 8.22, 10.244], [5.751, 3.477, 9.98], [2.694, 9.114, 9.546], [1.441, 1.63, 7.59], [7.373, 2.01, 6.074], [2.531, 6.176, 7.605], [7.741, 3.559, 6.526], [5.068, 5.57, 7.884], [2.299, 7.861, 5.664], [6.284, 1.317, 8.346], [2.891, 1.087, 11.591], [1.275, 2.724, 9.839], [9.338, 8.614, 9.906], [4.291, 4.447, 12.176], [5.879, 9.67, 13.258], [8.574, 0.166, 7.616], [6.603, 8.427, 12.444], [7.752, 3.458, 8.181], [3.897, 7.735, 11.809], [6.888, 2.579, 9.243], [5.056, 3.222, 11.44], [4.316, 9.979, 13.535], [7.122, 0.737, 7.089], [2.515, 6.272, 5.987], [0.587, 4.054, 7.61], [3.38, 8.908, 12.782], [3.794, 2.3, 10.974], [3.314, 5.426, 9.999], [2.121, 0.061, 5.686], [1.067, 1.28, 6.021], [9.017, 5.596, 10.939], [4.037, 5.784, 5.51], [10.129, 0.573, 5.687], [1.342, 8.302, 9.948], [3.575, 5.255, 8.439], [0.416, 9.106, 7.111], [6.324, 2.9, 12.475], [7.108, 8.424, 6.69], [9.998, 4.604, 10.098], [5.492, 5.781, 6.324], [1.964, 9.177, 6.561], [6.946, 8.798, 10.876], [5.401, 7.317, 12.267], [1.657, 3.068, 8.327], [7.347, 8.009, 8.25], [0.462, 3.588, 10.907], [7.893, 6.406, 10.124], [6.373, 9.893, 6.531], [2.823, 6.587, 12.187], [9.936, 2.682, 11.795], [0.041, 8.188, 10.928], [0.985, 2.749, 5.312], [1.237, 5.369, 5.439], [7.85, 2.154, 10.496], [6.233, 7.219, 6.058], [6.572, 4.59, 5.998], [0.334, 4.105, 6.009], [8.228, 4.568, 11.938], [9.507, 9.498, 17.628], [2.319, 8.264, 22.867], [0.556, 3.33, 24.682], [4.068, 7.15, 23.154], [5.814, 5.744, 22.668], [9.069, 1.731, 18.948], [4.222, 1.695, 20.934], [7.572, 0.524, 24.619], [5.842, 0.341, 20.495], [4.064, 3.334, 24.681], [0.563, 0.522, 24.625], [4.062, 1.899, 23.156], [8.964, 4.038, 19.828], [0.568, 7.147, 23.161], [9.469, 5.887, 20.363], [7.56, 3.333, 24.678], [3.994, 8.31, 17.133], [1.634, 5.856, 16.761], [0.509, 1.724, 20.994], [4.285, 3.752, 17.435], [9.31, 4.483, 24.255], [7.478, 1.536, 21.068], [5.736, 5.766, 20.495], [2.306, 0.487, 22.67], [9.227, 0.522, 20.558], [0.483, 10.019, 19.805], [4.258, 2.986, 19.187], [2.31, 4.482, 24.256], [2.335, 0.573, 20.443], [5.812, 3.015, 22.86], [4.027, 8.351, 19.375], [4.061, 5.774, 24.622], [0.558, 1.897, 23.153], [4.074, 8.582, 24.682], [7.535, 9.031, 18.028], [2.547, 7.02, 18.98], [5.813, 4.484, 24.25], [7.568, 8.583, 24.68], [5.819, 8.267, 22.859], [6.982, 2.965, 14.596], [7.434, 4.836, 14.909], [9.311, 5.743, 22.675], [2.224, 5.923, 20.574], [9.797, 6.476, 15.666], [9.321, 9.735, 24.251], [9.322, 8.265, 22.867], [4.102, 7.046, 21.086], [0.531, 6.994, 21.093], [7.95, 9.628, 19.985], [0.573, 8.58, 24.688], [3.779, 4.682, 20.108], [0.297, 2.941, 19.039], [7.564, 3.163, 18.657], [7.563, 1.899, 23.149], [5.821, 9.732, 24.251], [7.591, 6.6, 20.861], [5.736, 9.436, 18.982], [5.816, 0.49, 22.668], [7.559, 5.776, 24.628], [7.568, 7.15, 23.155], [4.065, 0.524, 24.624], [2.309, 3.011, 22.87], [9.317, 0.49, 22.664], [2.304, 5.739, 22.672], [2.323, 2.243, 19.248], [5.993, 1.659, 18.765], [10.254, 3.999, 17.391], [5.317, 6.762, 18.848], [0.562, 5.772, 24.632], [2.32, 9.733, 24.256], [4.187, 0.766, 17.206], [9.31, 3.017, 22.862], [0.867, 4.595, 20.051], [5.497, 1.659, 15.09], [3.824, 9.896, 15.083], [0.02, 1.577, 13.429], [3.907, 0.854, 12.858], [6.784, 10.329, 16.66], [6.145, 3.923, 19.869], [3.244, 9.726, 16.708], [0.519, 2.582, 14.534], [9.787, 8.454, 14.094], [7.008, 5.91, 16.263], [9.854, 6.514, 18.481], [0.645, 1.135, 17.651], [7.34, 4.965, 17.626], [5.819, 1.206, 16.715], [7.188, 2.522, 16.634], [10.49, 5.728, 17.009], [1.54, 9.371, 16.479], [3.98, 9.771, 20.811], [3.743, 5.824, 17.395], [2.616, 9.901, 18.642], [5.392, 6.046, 15.975], [7.488, 7.541, 16.744], [0.614, 10.042, 17.962], [7.895, 8.026, 13.284], [1.463, 1.31, 12.32]]}, "structure_after_r2SCAN": {"cell_angstrom": [10.5, 10.5, 30.0], "elements": "Si O Si O O O O O O Si O O Si O O O Si O O O Si O O O Si O O O O O Si O Si Si Si Si Si Si O O O O O Si Si O O O Si O O Si O Si Si O O Si O Si O O O O Si O O O O O Si O O O O Hf O O O O Hf O O Hf O Hf Hf O O O O O Hf O Hf O Hf O Hf Hf Hf O Hf O Hf O Hf O Hf O O Hf O O Hf O Hf O O O O O O Hf Hf Hf Hf O O O O Hf O O O O O O O O O Hf O O O O O V O O O V O Y V O O O V O V O O Y O O O V O O", "tags": "11010110011110111000000011111010111100011100100100101001100110111001000112222112122212121111211211121212221122211211221112111221122222221111221211111111111111111111111111", "positions_angstrom": [[8.219, 2.935, 11.858], [10.085, 0.333, 14.21], [9.562, 9.841, 6.6], [10.125, 6.74, 11.488], [8.583, 8.67, 5.992], [8.449, 2.341, 13.415], [1.59, 4.395, 11.796], [3.155, 3.699, 8.155], [9.185, 4.072, 5.895], [2.97, 5.194, 11.539], [2.659, 0.17, 10.192], [0.202, 9.092, 12.212], [7.856, 8.031, 9.768], [2.905, 9.26, 7.887], [3.873, 8.376, 10.336], [5.762, 3.518, 9.924], [2.683, 9.18, 9.533], [1.441, 1.63, 7.59], [7.373, 2.01, 6.074], [2.531, 6.176, 7.605], [7.741, 3.559, 6.526], [5.068, 5.57, 7.884], [2.299, 7.861, 5.664], [6.284, 1.317, 8.346], [2.923, 1.193, 11.426], [1.28, 2.742, 9.839], [9.347, 8.638, 9.864], [4.325, 4.545, 12.163], [5.971, 9.678, 13.278], [8.574, 0.166, 7.616], [6.627, 8.432, 12.417], [7.752, 3.458, 8.181], [3.895, 7.802, 11.866], [6.887, 2.58, 9.227], [5.055, 3.32, 11.382], [4.423, 10.101, 13.404], [7.122, 0.737, 7.089], [2.515, 6.272, 5.987], [0.587, 4.054, 7.61], [3.444, 8.903, 12.965], [3.714, 2.514, 10.889], [3.318, 5.489, 9.991], [2.121, 0.061, 5.686], [1.067, 1.28, 6.021], [9.06, 5.649, 10.922], [4.037, 5.784, 5.51], [10.129, 0.573, 5.687], [1.358, 8.329, 9.924], [3.575, 5.255, 8.439], [0.416, 9.106, 7.111], [6.349, 3.01, 12.382], [7.108, 8.424, 6.69], [10.032, 4.66, 10.065], [5.492, 5.781, 6.324], [1.964, 9.177, 6.561], [6.962, 8.836, 10.86], [5.408, 7.347, 12.245], [1.657, 3.068, 8.327], [7.347, 8.009, 8.25], [0.489, 3.648, 10.879], [7.909, 6.439, 10.138], [6.373, 9.893, 6.531], [2.815, 6.647, 12.19], [9.979, 2.692, 11.731], [0.053, 8.238, 10.887], [0.985, 2.749, 5.312], [1.237, 5.369, 5.439], [7.863, 2.149, 10.467], [6.233, 7.219, 6.058], [6.572, 4.59, 5.998], [0.334, 4.105, 6.009], [8.294, 4.59, 11.903], [9.584, 10.092, 17.375], [2.373, 8.91, 22.603], [0.61, 3.977, 24.418], [4.122, 7.797, 22.89], [5.868, 6.39, 22.404], [9.134, 2.332, 18.697], [4.274, 2.33, 20.687], [7.626, 1.17, 24.355], [5.835, 1.005, 20.266], [4.118, 3.981, 24.416], [0.616, 1.168, 24.361], [4.116, 2.546, 22.891], [9.054, 4.651, 19.587], [0.622, 7.794, 22.896], [9.533, 6.506, 20.131], [7.614, 3.98, 24.414], [4.127, 8.982, 16.886], [1.613, 6.633, 16.357], [0.549, 2.351, 20.738], [4.15, 4.553, 17.295], [9.364, 5.129, 23.991], [7.521, 2.137, 20.78], [5.778, 6.401, 20.232], [2.36, 1.133, 22.406], [9.283, 1.106, 20.3], [0.547, 10.644, 19.562], [4.29, 3.699, 18.995], [2.364, 5.129, 23.991], [2.376, 1.172, 20.186], [5.866, 3.661, 22.596], [4.103, 8.971, 19.108], [4.114, 6.42, 24.357], [0.612, 2.543, 22.889], [4.128, 9.229, 24.418], [7.636, 9.573, 17.812], [2.679, 7.552, 18.661], [5.867, 5.13, 23.985], [7.622, 9.229, 24.416], [5.872, 8.913, 22.594], [7.072, 3.391, 14.42], [7.545, 5.245, 14.642], [9.365, 6.389, 22.41], [2.307, 6.532, 20.301], [9.588, 6.802, 15.476], [9.375, 10.382, 23.987], [9.376, 8.911, 22.602], [4.158, 7.721, 20.812], [0.611, 7.614, 20.824], [8.167, 10.12, 19.728], [0.627, 9.226, 24.423], [3.89, 5.243, 20.171], [0.384, 3.524, 18.833], [7.644, 3.764, 18.431], [7.617, 2.545, 22.885], [5.875, 10.379, 23.986], [7.657, 7.217, 20.595], [5.854, 10.034, 18.834], [5.869, 1.137, 22.404], [7.613, 6.422, 24.363], [7.622, 7.796, 22.89], [4.119, 1.17, 24.359], [2.363, 3.657, 22.606], [9.37, 1.136, 22.4], [2.358, 6.385, 22.408], [2.395, 2.85, 19.027], [5.984, 2.312, 18.516], [10.434, 4.578, 17.159], [5.382, 7.359, 18.564], [0.616, 6.418, 24.368], [2.373, 10.379, 23.991], [4.186, 1.376, 17.052], [9.364, 3.664, 22.598], [0.962, 5.205, 19.791], [5.478, 2.259, 14.98], [3.898, 10.552, 14.861], [0.11, 1.702, 13.376], [4.174, 0.779, 12.38], [6.8, 10.878, 16.479], [6.22, 4.587, 19.567], [3.315, 10.385, 16.482], [0.577, 2.75, 14.454], [9.749, 8.666, 14.028], [7.255, 6.465, 15.929], [9.925, 7.106, 18.234], [0.719, 1.752, 17.414], [7.515, 5.527, 17.314], [5.864, 1.767, 16.57], [7.268, 3.034, 16.452], [10.536, 6.282, 16.791], [1.626, 10.001, 16.25], [4.013, 10.405, 20.559], [3.8, 6.592, 16.909], [2.642, 10.465, 18.427], [5.63, 6.633, 15.662], [7.636, 8.14, 16.488], [0.681, 10.656, 17.711], [7.917, 7.991, 13.232], [1.612, 1.378, 12.357]]}, "run_times": ["melt and quench of 2 cells with the learned potential PET-MAD, 64 runs (170 atoms): 2,615 to 6,395 s each on 4 vCPUs (AMD EPYC, Intel Xeon).", "r²SCAN relaxation, 128 runs (170 atoms): 99 to 728 s each on 16 vCPUs (AMD EPYC, Intel Xeon).", "HSE06 single point, 4 runs (170 atoms): 606 to 1,028 s each on 16 vCPUs (AMD EPYC, Intel Xeon)."]}